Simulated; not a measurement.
{"formula": "KAl3(SO4)2(OH)6", "space_group": "R-3m", "property": "relaxed structure and ground state", "method": {"name": "B3LYP", "program": "dft", "in_general": "The crystal is relaxed with density functional theory in a plane-wave PAW code, using B3LYP, a hybrid functional that was fitted to molecules, with a fifth of exact exchange, with spin. DFT starts from a learned potential's guess (PET-MAD or PET-OMat) where that lies near the starting structure, and from the starting structure too where the guess goes far. A few collinear magnetic orders are tried wherever a moment survives, and the relaxation keeps the starting symmetry unless such an order lowers it. All this is at 0 K, for perfectly ordered crystals, without zero-point energy, spin–orbit coupling, a Hubbard U or long-range dispersion forces. Here r²SCAN relaxes each crystal first and searches its magnetic orders. B3LYP then relaxes it again on a coarser k-mesh, and its energy is corrected to the usual mesh by the change that r²SCAN shows between the two. In HSE06, where we tested it, that leaves an error of about 2 meV per atom in an insulator, and up to 20 in a metal. Where both functionals give a crystal no moments and a gap of over 0.15 eV, and r²SCAN shows that the coarser mesh displaces its structure, that is corrected in the same way."}, "structure": {"cell": {"a": 7.038, "c": 17.82}, "sites": [["K", "3a", 0, 0, 0], ["Al", "9d", 0.5, 0, 0.5], ["H", "18h", 0.139, 0.861, 0.5539], ["S", "6c", 0, 0, 0.2997], ["O", "6c", 0, 0, 0.3812], ["O", "18h", 0.1144, 0.8856, 0.7295], ["O", "18h", 0.1262, 0.8738, 0.1405]], "relaxed_in": "B3LYP", "starting_structure": "a measured one from the Crystallography Open Database", "before_relaxation": {"space_group": "R-3m", "cell": {"a": 7.02, "c": 17.223}, "sites": [["K", "3a", 0, 0, 0], ["Al", "9d", 0.5, 0, 0.5], ["H", "18h", 0.1593, 0.8407, 0.5467], ["S", "6c", 0, 0, 0.3029], ["O", "6c", 0, 0, 0.3871], ["O", "18h", 0.1155, 0.8845, 0.7266], ["O", "18h", 0.1259, 0.8741, 0.1426]]}}, "values": {"volume_Å3_per_atom": 9.8, "density_g_per_cm3": 2.7, "formation_energy_eV_per_atom": -1.955, "band_gap_eV": 7.81, "least_direct_gap_eV": 8.29, "magnetic_order": "none"}, "measured": ["Measured at an unlisted temperature: a = 7.020 Å and c = 17.223 Å (Neues Jahrbuch für Mineralogie, Monatshefte, page 406, 1976; COD 9009284). The relaxed volume is 4.0% larger. In the measured cell, the relaxed fractional coordinates put every atom but H within 0.11 Å of its measured place, and every H within 0.28 Å. A measured place of H is often rough, above all where it was found with X-rays, which hardly see H and put it too near the atom that it is bonded to."], "notes_on_the_results": {"notes": ["Relaxed KAl₃(SO₄)₂(OH)₆: space group R-3m, 26 atoms in the primitive cell, 9.80 Å³ per atom, 2.70 g/cm³", "Neighbours: K has 12 O (6 at 2.89 and 6 at 2.94 Å). Al has 6 O (4 at 1.89 and 2 at 1.96 Å) [AlO₆ octahedron]. H has 1 O at 0.97 Å, and faces 1 O at 2.05 Å (O–H···O 176°). S has 4 O (1 at 1.45 and 3 at 1.49 Å). O1 has 1 S at 1.45 Å. O2 has 1 S at 1.49 Å, 1 Al at 1.96 Å (S–O–Al 129°) and 1 K at 2.89 Å. O3 has 1 H at 0.97 Å, 2 Al at 1.89 Å (Al–O–Al 137°) and 1 K at 2.94 Å. The shortest Al–Al distance is 3.52 Å and K–Al 3.60 Å.", "DFT ends in this structure both from the starting structure and from a learned potential's guess.", "Formation energy: −1.955 eV per atom, from bcc K (space group Im-3m), fcc Al (space group Fm-3m), H₂ molecules, orthorhombic S₈ (space group Fddd) and O₂ molecules.", "Magnetism: no moments.", "r²SCAN had relaxed the crystal to 9.36 Å³ per atom.", "Band gap (B3LYP): 7.81 eV, indirect, from the zone-boundary point k = (0.5, 0, 0.5) to Γ. The least direct gap is 8.29 eV, at Γ. On this structure r²SCAN's gap is 6.28 eV, and its least direct gap is 6.77 eV. Here k is in the reciprocal axes of the conventional cell."]}, "run_times": {"this_calculation": ["r²SCAN single point, 5 runs (26 atoms): from 7 s (16 k-points) to 17 s (50 k-points, spin-polarised) on 4 vCPUs (AMD EPYC), summing to 69 s.", "r²SCAN relaxation (26 atoms, 50 k-points, 6 steps): 12 s on 16 vCPUs (Intel Xeon).", "r²SCAN relaxation (26 atoms, 3×3×3 k-mesh, 10 steps): 23 s on 4 vCPUs (AMD EPYC).", "B3LYP relaxation (26 atoms, 16 k-points, 8 steps): 29 s on 16 vCPUs (AMD EPYC).", "r²SCAN single point with band energies (26 atoms, 50 k-points, bands at 33 k-points): 6 s on 16 vCPUs (AMD EPYC).", "r²SCAN single point with band energies (26 atoms, 50 k-points, bands at 8 k-points): 7 s on 4 vCPUs (AMD EPYC).", "B3LYP single point with band energies (26 atoms, 3×3×3 k-mesh, bands at 1 k-point): 43 s on 16 vCPUs (Intel Xeon).", "Together these used 31 vCPU-minutes."]}}